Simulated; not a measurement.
{"formula": "KPb2MoF8", "space_group": "P2/m", "property": "refractive index and optical absorption", "method": {"name": "r²SCAN+U by independent particles, moved to HSE06's gap, without excitons, local fields, phonons or spin–orbit coupling", "program": "dft", "known_error": "We have no test on magnets, and in our tests on 54 other crystals with direct gaps over 1.2 eV, it missed the refractive index measured below the gap by 3% on average."}, "notes": ["In a magnet one shift for all transitions is crude, and those within an ion's own shell, which colour many such crystals, are missing. With Pb, spin–orbit coupling could lower the edge by anything from almost nothing to about 1.2 eV, and no value from this spectrum is corrected for that. If p, d or f levels of Pb form a band edge, spin–orbit coupling mixes them, which can brighten a weak or forbidden transition, though not one that parity forbids, and can shrink the spread between polarisations.", "Spin–orbit coupling, which is left out, may change the gap and this spectrum.", "The onsets share the error of HSE06's gap. In our one test on a magnet of a 4d or 5d metal HSE06's gap was about 2 eV wider than the measured one, and in 44 magnetic insulators of 3d metals it missed by 0.7 eV on average.", "The remaining notes are on the crystal's structure and ground state.", "The gap in r²SCAN+U may be too narrow, but a U on Mo or W can also open a gap in a crystal that is really a metal.", "r²SCAN+U can choose the wrong magnetic order, or give one to a crystal that really has none."], "structure": {"cell": {"a": 4.369, "b": 7.922, "c": 5.699, "beta": 96.01}, "sites": [["K", "1a", 0, 0, 0], ["Pb", "2l", 0.5, 0.2511, 0.5], ["Mo", "1b", 0, 0.5, 0], ["F", "2m", 0.4796, 0, 0.7338], ["F", "2n", 0.4161, 0.5, 0.2108], ["F", "4o", 0.0522, 0.3002, 0.7641]], "relaxed_in": "r²SCAN+U (U = 2.7 eV on Mo)", "starting_structure": "a calculated one from the Alexandria database"}, "values": {"refractive_index_at_long_wavelengths": 1.73, "electronic_permittivity": 2.99, "refractive_index_at_589_nm": 1.76, "refractive_index_at_589_nm_by_polarisation": {"at 34° from a": 1.74, "at 40° from c": 1.77, "along b": 1.78}, "birefringence_at_long_wavelengths": 0.041, "birefringence_at_589_nm": 0.042, "abbe_number": 30, "onset_of_direct_absorption_at_1_per_μm_eV": 3.95, "onset_above_band_gap_eV": 0.46, "onset_of_direct_absorption_at_10_per_μm_eV": 5.42, "direct_absorption_at_589_nm_per_μm": 0, "efficiency_of_an_ideal_solar_cell_0.5_μm_thick_by_direct_absorption_percent": 0.2}, "ground_state": {"method": "r²SCAN+U", "program": "dft", "energy_above_hull_meV_per_atom": 32, "magnetic_order": "antiferromagnetic"}, "notes_on_the_results": {"notes": ["Every transition is moved down by 0.01 eV, which makes the least direct gap 3.55 eV, as in HSE06. The band gap in HSE06 is 3.50 eV, and without phonons nothing is absorbed between the two.", "The transition across r²SCAN+U's least direct gap is forbidden or nearly so: its Kane energy 2|p|²/m is under 0.01 eV. The first transition at that point whose mean Kane energy is 1 eV or more lies 1.72 eV higher.", "Direct absorption that is under 1 per μm, but can still matter in a thick piece, begins at the least direct gap of 3.55 eV.", "Some polarisation reaches 1 per μm at 3.83 eV, and at 4.33 eV all of them do, a spread of 0.50 eV. The first polarisation lies at 23° from a and the last along b, 90° apart.", "Up to 11 eV, the mean ε₂, smoothed by 0.1 eV, has peaks of 0.37 at 4.5 eV, 3.2 at 7.1 eV and 3.6 at 8.2 eV."]}, "run_times": {"this_property": ["HSE06 single point with band energies (24 atoms, 20 k-points, bands at 3 k-points, spin-polarised): 53 s on 16 vCPUs (Intel Xeon).", "PBEsol+U single point (24 atoms, 6 k-points, spin-polarised): 11 s on 4 vCPUs (Intel Xeon).", "HSE06 single point (24 atoms, 20 k-points, spin-polarised): 61 s on 16 vCPUs (Intel Xeon).", "r²SCAN+U single point with independent-particle optics (24 atoms, 120 k-points, 60-point k-mesh for the optics, 197 bands, k·p interpolation between the k-points, spin-polarised): 1.8 min on 16 vCPUs (Intel Xeon).", "r²SCAN+U single point with independent-particle optics (24 atoms, 120 k-points, 1 k-point for the optics, 55 empty bands, spin-polarised): 65 s on 16 vCPUs (Intel Xeon).", "Together these used 78 vCPU-minutes."]}}